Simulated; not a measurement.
{"title": "A matched pair for the selective deposition of Mo: MoO₂Br₂, with no inhibitor, on Mo(110) and on TiO₂", "precursor": "MoO₂Br₂ [dibromodioxomolybdenum]", "co-reactant": "H₂ [hydrogen]", "series": ["Selective deposition: each precursor, with no inhibitor, on two surfaces. The first is bare Mo(110), and the second is amorphous TiO₂ with 4.1 OH per nm²", "Selective deposition: MoO₂Br₂ [dibromodioxomolybdenum], with no inhibitor, on two surfaces. The first is bare Mo(110), and the second is each member in turn"], "method": "Plane-wave PAW DFT, on periodic slabs. Learned potentials quenched any glass and proposed the poses and paths, and r²SCAN+rVV10 refined the lowest, so it gives the structures, bond lengths and charges. The other functionals' energies are single points on those structures, with hybrids only where the slab has a gap. A lower pose or path may exist, and only a few sorts of first reaction were searched.", "known_errors": "Such calculations failed our test of whether they predict a measured selectivity. A kinetic rule, which we fixed beforehand, turned their energies into a call of growth on one surface, on the other, or with no selectivity. It was right for 22 of 50 published cases (44%), where always saying “no selectivity” is right for 25. Of the 25 selective cases it got 6 and had 3 backwards, and it called 9 of the other 25 selective. Where all the functionals agreed it was right for 19 of 38. On 24 further cases it got 11, as does that same guess. This tests the slabs, the energies and that rule together, and says nothing of any one energy's accuracy. The simpler comparisons of rates that are given here weren't tested themselves, and neither they nor the methods' agreement should be read as a forecast of whether or where a film grows. Each surface is one small, ideal patch, which is taken to stay as it is. A rate is that of the most reactive site that was found, however scarce, so a face with few such sites can seem as reactive as one with many. Steps, grain boundaries, dirt, later reactions, the precursor's decomposition in the gas and the growth of nuclei are left out, so a ratio of first steps' rates isn't a film's selectivity. This method's transition states missed our check against measurements: r²SCAN+rVV10 put 18 of 19, mostly of small molecules on silicon and metals, lower against the gas than experiments do, and was off by 0.38 eV on average (76% of their mean size, or 3.7 decades in a rate at 250 °C), and rev-vdW-DF2 by 0.30 eV (59%). A second check judged r²SCAN+rVV10's mean errors by pass marks that we fixed beforehand. Its measurements are mostly of small molecules, and its desorptions mostly of weakly bound ones, near 200 K. The 55 free-energy barriers to desorption from metals were 22% off, mostly too high, which passes, but is no better than guessing one value for all (rev-vdW-DF2 was 30% off, mostly too low, and misses). Without Au and Ag r²SCAN+rVV10's error is 32%, which would miss. The 31 on bare oxides and graphite were 18% off, which passes (rev-vdW-DF2 was 29% off, and misses). The 20 prefactors of desorption were 1.5 decades off, mostly too high, which only just passes, but is no better than guessing one value for all. The 16 free-energy barriers to a first reaction on metals were 26% off, mostly too low, which misses (rev-vdW-DF2 was 26% off, mostly too low, and misses). The 14 free-energy barriers to a layer's decomposition on metals were 51% off, mostly too high, which misses, and is no better than guessing one value for all (rev-vdW-DF2 was 50% off, and misses). The worst was four times too high, in a perfect layer that left its fragments no free site, and 3 more layers gave no value. The 10 chances that a precursor reacts at a collision were 4.2 decades off, too high in 8, which misses, and is no better than guessing one value for all (rev-vdW-DF2 was 4.0 decades off, too high in 8, and misses). About half of those references are our estimates from the dose that saturates a face, whereas the calculation is for its best site. The 12 chances that H₂ or CH₄ reacts at a collision with a metal were 1.6 decades off, too high in 12, which passes (rev-vdW-DF2 was 1.0 decades off, too high in 10, and passes). The 43 full layers' densities were 27% off, which misses. On metals the outcome was right for 42 of 43 molecules that react on heating, and 18 of 27 that leave whole, which misses. Another 5 of its slowest cases hadn't ended. No rate was checked for a precursor of Mo, Ru or Hf, on a native oxide, or for any precursor on a layer.", "definitions": "Energies are electronic ones, in eV, with no zero-point term. A binding energy, a top and a reaction energy count from the surface and the molecule apart, and are negative where they lie lower. A reaction's top is its highest saddle, or what stands in for one, and its products may lie higher still. Its barrier is that top above the whole molecule's bound state, as it's given. No barrier was searched between that state and the gas or a path's start, so the desorption barrier is taken as the binding's size. A reaction's values are those of the site where its path was followed, and its product may lie lower at another. A table of the fastest reaction's rates takes each method's own fastest at each temperature. A star marks what is bound to the surface, and ·H a molecule or ligand that has taken up a hydrogen.", "rates": {"about": "Rates are by transition-state theory, from each named method's energies on r²SCAN+rVV10's structures, with a value for each temperature. The spread is the range of the methods' logarithms. rev-vdW-DF2 and optB88-vdW are close kin, so their agreement shows little. Gases are ideal, with their translation, rigid rotation, symmetry number and spin. Calculated vibrations are r²SCAN+rVV10's harmonic ones, of the whole molecule and of the surface's light atoms that it engages. A small imaginary one counts as real, and any under 50 cm⁻¹ is raised to that. Estimated vibrations come from a rule of ours, which turns a gas's rigid motions into soft vibrations and is fitted to calculated ones, so their prefactors are only typical ones. On 919 calculated states, most of them outside that fit, it misses the free energy's thermal part by 12% on average (about 13-fold in a rate at 280 °C), and by far more with bulky ligands, so it's shifted to match a like calculated state where there is one. Where H₂ meets a precursor's fragment, the estimate for a top or an added product is instead the median of the like calculated ones, which misses those by 7% on average. Every site is taken to cover 0.2 nm², to match the calculated one, to ignore its neighbours and to trap each molecule that strikes it while it's empty. Desorption follows from that by detailed balance. “At once” marks a constant over kT/h, about 10¹³ s⁻¹, where this theory fails and no spread is given. A reaction's rate is how fast an unreacted site is converted for good, if that were its only reaction. A product can fall back until its by-product leaves, or until a further step uses it up, which is assumed to take a second. Only the time that a site spends unreacted is counted, so a rate can exceed that step's. A reaction with no barrier, whose product lies below the bound molecule, is taken straight from the gas, with no wait as that molecule, so its rate is an upper limit. An H atom that splits off an arriving molecule on a metal is assumed not to return. The rate includes the wait for a molecule, so it can't exceed the collisions, and methods that all reach that limit may still differ on the barrier. Tunnelling, other conformers and a weakly bound molecule's free gliding are left out, so the spread isn't the whole error. These are single steps on an ideal face, and not rates of growth.", "celsius": [250, 400, 550], "pressures_Pa": {"precursor": 10, "co-reactant": 100}}, "surfaces": {"Mo(110)": {"is": "bare Mo(110)", "work_function_eV": {"r²SCAN+rVV10": 4.74}}, "TiO₂": {"is": "amorphous TiO₂ with 4.1 OH per nm²", "note": "This is one patch of 1.5 nm² of one glass, whose sites differ from each other and from other patches'. It has a hollow about 5 Å deep. In r²SCAN+rVV10 its three water molecules gain 1.35, 1.05 and 0.44 eV in turn, so the last is too weakly bound to stay even in moist air, and the second would probably desorb in a hot, dry reactor.", "slab's_band_edges_from_the_vacuum_eV": {"r²SCAN+rVV10": {"highest_filled": -7.82, "lowest_empty": -4.6}, "HSE06-D3(BJ)": {"highest_filled": -8.55, "lowest_empty": -4.15}}}}, "precursor_on_the_clean_surfaces": {"Mo(110)": {"cell": "1.12 nm², 64 atoms before the gas, 3×3 k-points and 540 eV", "doubts": ["Some of these results are doubtful; see the notes after them."], "whole_molecule": {"held_by": "4 bonds between its Mo and the face's Mo, 5 bonds between its O and the face's Mo and 5 bonds between its Br and the face's Mo", "shortest_distances_Å": {"its Mo to the face's Mo": 2.29, "its O to the face's Mo": 2.05, "its Br to the face's Mo": 2.72}, "its_most_stretched_bond": "Mo–O, by 23%", "bader_charge_of_the_bound_molecule_e": -2.35, "binding_energy_eV": {"r²SCAN+rVV10": -5.66, "rev-vdW-DF2": -5.09, "optB88-vdW": -5.04, "spread": "0.62 eV (11%)"}, "vibrations": "calculated", "desorption": {"log10_prefactor_per_second_at_400_C": 18.0, "log10_rate_constant_per_second": {"r²SCAN+rVV10": [-35.5, -23.5, -16.0], "rev-vdW-DF2": [-30.0, -19.3, -12.5], "optB88-vdW": [-29.5, -18.9, -12.2], "spread": [6.0, 4.6, 3.8]}}}, "fastest_reaction_by_r²SCAN+rVV10_at_400_C": {"equation": "MoO₂Br₂ → MoBr* + O* + O* + Br*, in which further bonds part too", "doubts": ["Some of these results are doubtful; see the notes after them."], "sort": "scission of its Mo–Br bond", "bader_charge_of_the_gas's_atoms_at_its_end_e": -2.98, "reaction_energy_eV": {"r²SCAN+rVV10": -6.62, "rev-vdW-DF2": -5.99, "optB88-vdW": -5.91, "spread": "0.71 eV (11%)"}, "vibrations": "calculated", "notes_on_the_results": {"doubts": ["No barrier was found on the path to its product, so its rate is an upper limit.", "Bonds other than its own changed too, and the energies include that.", "Its reaction energy is that of a lower form of the product, to which no way was calculated."]}}, "log10_rate_of_the_fastest_reaction_per_site_per_second": {"r²SCAN+rVV10": [4.1, 4.1, 4.0], "rev-vdW-DF2": [4.1, 4.1, 4.0], "optB88-vdW": [4.1, 4.1, 4.0], "spread": [0.0, 0.0, 0.0]}, "other_reactions": [{"equation": "MoO₂Br₂ → MoOBr₂* + O*", "doubts": ["Some of these results are doubtful; see the notes after them."], "r²SCAN+rVV10": {"top_eV": -5.58, "reaction_energy_eV": -6.07}, "notes_on_the_results": {"doubts": ["At 400 °C its product mostly falls back.", "Its saddle is DFT's version of a proposed path's top, and wasn't joined to the reactants and the product, so a higher one may lie on the way."]}}], "notes_on_the_results": {"doubts": ["The bound molecule has a bond far longer than in the gas (Mo–O, by 23%), so it's only loosely called whole."]}}, "TiO₂": {"cell": "1.46 nm², 117 atoms before the gas, 1×1 k-points and 540 eV", "doubts": ["Some of these results are doubtful; see the notes after them."], "whole_molecule": {"held_by": "2 bonds between its Mo and the face's O, 1 bond between its O and the face's Ti, 1 bond between its Br and the face's Ti and 1 hydrogen bond between its O and the face's H", "shortest_distances_Å": {"its Mo to the face's O": 2.16, "its O to the face's Ti": 2.2, "its Br to the face's Ti": 3.09}, "its_most_stretched_bond": "Mo–Br, by 10%", "bader_charge_of_the_bound_molecule_e": -0.1, "binding_energy_eV": {"r²SCAN+rVV10": -1.4, "rev-vdW-DF2": -1.0, "optB88-vdW": -1.2, "HSE06-D3(BJ)": -1.32, "ωB97M-V": -1.38, "spread": "0.40 eV (29%)"}, "vibrations": "calculated", "desorption": {"log10_prefactor_per_second_at_400_C": 18.3, "log10_rate_constant_per_second": {"r²SCAN+rVV10": [6.1, 8.9, 10.6], "rev-vdW-DF2": [10.0, 11.8, 13.0], "optB88-vdW": [8.0, 10.3, 11.8], "HSE06-D3(BJ)": [6.9, 9.5, 11.0], "ωB97M-V": [6.4, 9.0, 10.7], "spread": [3.9, 2.9, 2.4]}}}, "fastest_reaction_by_r²SCAN+rVV10_at_400_C": {"equation": "O–H* + MoO₂Br₂ → O–MoO₂Br* + HBr", "doubts": ["Some of these results are doubtful; see the notes after them."], "sort": "exchange of its Br with the face's O–H", "lengths_at_its_top_Å": {"O–H, parting": 1.44, "H–Br, forming": 1.56, "Mo–O, forming": 2.04}, "barrier_eV": {"r²SCAN+rVV10": 0.58, "rev-vdW-DF2": 0.43, "optB88-vdW": 0.46, "HSE06-D3(BJ)": 0.25, "ωB97M-V": 0.61, "spread": "0.36 eV (62%)"}, "top_eV": {"r²SCAN+rVV10": -0.82, "rev-vdW-DF2": -0.57, "optB88-vdW": -0.74, "HSE06-D3(BJ)": -1.07, "ωB97M-V": -0.77, "spread": "0.50 eV (61%)"}, "reaction_energy_with_the_by_product_in_the_gas_eV": {"r²SCAN+rVV10": -0.51, "rev-vdW-DF2": -0.38, "optB88-vdW": -0.47, "HSE06-D3(BJ)": -0.76, "ωB97M-V": -0.6, "spread": "0.38 eV (75%)"}, "desorption_barrier_of_the_by_product_eV": {"r²SCAN+rVV10": 0.47, "rev-vdW-DF2": 0.38, "optB88-vdW": 0.49, "HSE06-D3(BJ)": 0.5, "ωB97M-V": 0.46, "spread": "0.12 eV (26%)"}, "vibrations": "calculated", "log10_prefactor_per_second_at_400_C": 13.3, "notes_on_the_results": {"doubts": ["One of its bonds parts where no saddle was located, so its saddle is that of another stage.", "A path with a saddle 0.14 eV lower was passed over, for its poorer product or its other stages."]}}, "log10_rate_of_the_fastest_reaction_per_site_per_second": {"r²SCAN+rVV10": [4.1, 4.0, 3.7], "rev-vdW-DF2": [4.0, 3.2, 2.4], "optB88-vdW": [4.1, 3.9, 3.4], "HSE06-D3(BJ)": [4.1, 4.1, 4.0], "ωB97M-V": [4.1, 4.0, 3.5], "spread": [0.1, 0.9, 1.6]}, "other_reactions": [{"equation": "MoO₂Br₂ → MoO₂Br* + Br*", "doubts": ["Some of these results are doubtful; see the notes after them."], "r²SCAN+rVV10": {"top_eV": -1.0, "reaction_energy_eV": -1.14}, "notes_on_the_results": {"doubts": ["At 400 °C its product mostly falls back.", "Its saddle is very loose, or another motion's."]}}, {"equation": "O–H* + MoO₂Br₂ → O–MoOBr₂(OH)*", "doubts": ["Some of these results are doubtful; see the notes after them."], "r²SCAN+rVV10": {"top_eV": -0.4, "reaction_energy_eV": -1.22}, "notes_on_the_results": {"doubts": ["At 400 °C its product mostly falls back.", "Its saddle is DFT's version of a proposed path's top, and wasn't joined to the reactants and the product, so a higher one may lie on the way."]}}], "notes_on_the_results": {"doubts": ["D3's coefficients for Mo switch near these structures, by a step of about 0.09 eV for each such atom, so HSE06-D3(BJ)'s values are less sure."]}}}, "co_reactant_on_the_clean_surface": {"Mo(110)": {"cell": "1.12 nm², 64 atoms before the gas, 3×3 k-points and 510 eV", "whole_molecule": {"held_by": "2 bonds between its H and the face's Mo", "shortest_distances_Å": {"its H to the face's Mo": 1.88}, "its_most_stretched_bond": "H–H, by 17%", "bader_charge_of_the_bound_molecule_e": -0.17, "binding_energy_eV": {"r²SCAN+rVV10": -0.5, "rev-vdW-DF2": -0.4, "optB88-vdW": -0.35, "spread": "0.15 eV (30%)"}, "vibrations": "calculated", "desorption": {"log10_prefactor_per_second_at_400_C": 14.4, "log10_rate_constant_per_second": {"r²SCAN+rVV10": [10.2, 11.2, 11.7], "rev-vdW-DF2": [11.1, 11.9, 12.3], "optB88-vdW": [11.6, 12.3, 12.6], "spread": [1.4, 1.1, 0.9]}}}, "fastest_reaction_by_r²SCAN+rVV10_at_400_C": {"equation": "H₂ → H* + H*", "doubts": ["Some of these results are doubtful; see the notes after them."], "sort": "scission of its H–H bond", "lengths_at_its_top_Å": {"H–H, parting": 1.06}, "bader_charge_of_the_gas's_atoms_at_its_end_e": -0.98, "barrier_eV": {"r²SCAN+rVV10": 0.05, "rev-vdW-DF2": 0.07, "optB88-vdW": 0.08, "spread": "0.03 eV"}, "top_eV": {"r²SCAN+rVV10": -0.45, "rev-vdW-DF2": -0.34, "optB88-vdW": -0.27, "spread": "0.18 eV (40%)"}, "reaction_energy_eV": {"r²SCAN+rVV10": -1.62, "rev-vdW-DF2": -1.41, "optB88-vdW": -1.33, "spread": "0.29 eV (18%)"}, "vibrations": "calculated", "log10_prefactor_per_second_at_400_C": 13.0, "notes_on_the_results": {"doubts": ["By r²SCAN+rVV10 at 400 °C its H could return within a second, so its rate holds only if that H is carried off."]}}, "log10_rate_of_the_fastest_reaction_per_site_per_second": {"r²SCAN+rVV10": [6.2, 6.2, 6.1], "rev-vdW-DF2": [6.2, 6.1, 6.0], "optB88-vdW": [6.2, 6.0, 5.9], "spread": [0.0, 0.2, 0.2]}}}, "co_reactant_on_what_the_precursor_leaves_at_250_C": {"TiO₂": {"the_fragment": "It's the product of O–H* + MoO₂Br₂ → O–MoO₂Br* + HBr. The fragment is taken as given. By r²SCAN+rVV10 at 250 °C and 10 Pa it forms at 10^4.1 s⁻¹ for each site. That first reaction has doubts of its own. An atom that is called the face's may be the fragment's.", "cell": "1.46 nm², 120 atoms before the gas, 1×1 k-points and 540 eV", "doubts": ["Some of these results are doubtful; see the notes after them."], "whole_molecule": {"held_by": "no bond or hydrogen bond, going by distances", "shortest_distances_Å": {"its H to the face's Ti": 3.16}, "bader_charge_of_the_bound_molecule_e": 0.0, "binding_energy_eV": {"r²SCAN+rVV10": -0.09, "rev-vdW-DF2": -0.08, "optB88-vdW": -0.12, "HSE06-D3(BJ)": -0.12, "ωB97M-V": -0.11, "spread": "0.04 eV"}, "vibrations": "calculated", "desorption": {"log10_prefactor_per_second_at_400_C": 12.3, "log10_rate_constant_per_second": {"r²SCAN+rVV10": [12.5, 12.5, 12.4], "rev-vdW-DF2": [12.6, 12.5, 12.5], "optB88-vdW": [12.2, 12.3, 12.3], "HSE06-D3(BJ)": [12.2, 12.3, 12.2], "ωB97M-V": [12.3, 12.3, 12.3], "spread": [0.4, 0.2, 0.3]}}}, "fastest_reaction_by_r²SCAN+rVV10_at_400_C": {"equation": "MoO₂Br* + H₂ → MoHO₂* + HBr", "sort": "transfer of its hydrogen to the fragment's Br", "lengths_at_its_top_Å": {"H–H, parting": 0.93, "H–Br, forming": 1.82, "Mo–H, forming": 1.88}, "barrier_eV": {"r²SCAN+rVV10": 1.19, "rev-vdW-DF2": 1.22, "optB88-vdW": 1.25, "HSE06-D3(BJ)": 1.29, "ωB97M-V": 1.37, "spread": "0.18 eV (15%)"}, "top_eV": {"r²SCAN+rVV10": 1.1, "rev-vdW-DF2": 1.14, "optB88-vdW": 1.13, "HSE06-D3(BJ)": 1.17, "ωB97M-V": 1.27, "spread": "0.17 eV (15%)"}, "reaction_energy_with_the_by_product_in_the_gas_eV": {"r²SCAN+rVV10": 1.26, "rev-vdW-DF2": 1.18, "optB88-vdW": 1.25, "HSE06-D3(BJ)": 1.11, "ωB97M-V": 1.01, "spread": "0.25 eV (20%)"}, "desorption_barrier_of_the_by_product_eV": {"r²SCAN+rVV10": 0.45, "rev-vdW-DF2": 0.37, "optB88-vdW": 0.46, "HSE06-D3(BJ)": 0.47, "ωB97M-V": 0.38, "spread": "0.10 eV (22%)"}, "vibrations": "calculated", "log10_prefactor_per_second_at_400_C": 9.6}, "log10_rate_of_the_fastest_reaction_per_site_per_second": {"r²SCAN+rVV10": [-7.7, -5.3, -3.7], "rev-vdW-DF2": [-8.0, -5.5, -3.9], "optB88-vdW": [-8.0, -5.5, -3.9], "HSE06-D3(BJ)": [-8.3, -5.7, -4.1], "ωB97M-V": [-9.3, -6.5, -4.7], "spread": [1.6, 1.2, 1.0]}, "other_reactions": [{"equation": "MoO₂Br* + H₂ → MoHOBr(OH)*", "r²SCAN+rVV10": {"top_eV": 1.4, "reaction_energy_eV": -0.08}, "notes_on_the_results": {"doubts": ["At 400 °C its product mostly falls back."]}}], "notes_on_the_results": {"doubts": ["D3's coefficients for Mo switch near these structures, by a step of about 0.09 eV for each such atom, so HSE06-D3(BJ)'s values are less sure."]}}}, "comparison": {"about": "These are calculated steps on ideal slabs, and no forecast of whether or where a film grows, even where the methods agree. A rule that we built on such steps called 22 of 50 published cases of selective deposition rightly (44%), where always saying “no selectivity” gets 25. What follows comes from the same states as the rates above. The precursor's uptake is how often an empty site gains it for at least a second. Where the bound molecule stays that long, every collision is assumed to count, less any that a calculated saddle before that state turns back. Otherwise it's the collisions times the chance of its likeliest reaction that leaves its central atom there. It has a range where a product can fall back or carry that atom off, or where the whole molecule, if it ignored its neighbours, would fill most sites but leaves within a second, as the further step that uses that state up takes a second or no time. Where r²SCAN+rVV10 has a by-product leave within that second, its calculated exit is the further step, and gives no range.", "log10_of_the_precursor's_uptake_on_Mo(110)_over_that_on_TiO₂": {"r²SCAN+rVV10": [0.0, 0.0, 0.3], "rev-vdW-DF2": [0.2, 0.9, 1.6], "optB88-vdW": [0.0, 0.1, 0.6], "spread": [0.2, 0.9, 1.3]}, "at_400_C": "By r²SCAN+rVV10, on Mo(110) the precursor binds by 5.7 eV and stays, and is assumed to be taken up at every collision, which is an upper limit, as any barrier on its way in is left out. On Mo(110) its bound state already has a bond far longer than in the gas, and so is partly reacted. On TiO₂ the precursor is taken up by reacting (O–H* + MoO₂Br₂ → O–MoO₂Br* + HBr), at about 10^4 s⁻¹. On TiO₂ part of that reaction's way has no calculated top, so the rate may be too high. Its calculated uptake is within tenfold on the two by all 3 methods. It's over 1 s⁻¹ on both by all 3 methods."}, "run_times": {"about": "Measured hours of all the calculations that this pair draws on, most of which other records share. A card is a GPU.", "programs": ["dft", "dft", "PET-MAD-S 1.6.0", "simple-dftd3 1.7"], "r²SCAN+rVV10": {"core_hours": 569.16, "card_hours": 0.01}, "rev-vdW-DF2": {"core_hours": 32.04}, "optB88-vdW": {"core_hours": 27.87}, "HSE06-D3(BJ)": {"core_hours": 88.89, "card_hours": 0.01}, "ωB97M-V": {"core_hours": 318.02, "card_hours": 0.01}, "searches, and other runs": {"core_hours": 189.47, "card_hours": 0.13}}}